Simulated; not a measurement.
{"formula": "C10H18Cl4CoN2O2", "space_group": "P-1", "property": "effective masses", "method": {"name": "r²SCAN+rVV10 without spin–orbit coupling or phonons, as the bare bands' conductivity masses, averaged over each edge's carriers at 300 K", "program": "The DFT code and BoltzTraP2 26.3.1"}, "notes": ["A carrier's mass is the harmonic mean over directions.", "The distance to the next band is the least at one k-point, among the states within 0.1 eV of the edge.", "A density-of-states mass is that of one band with both spins which would hold as many carriers.", "The moments are held in their order, which a real crystal may have lost at 300 K. Another order, even of nearly the same energy, can halve or double a heavy mass.", "Values are capped at 50 mₑ. A heavier mass is only rough, and the interpolation's noise can make it far too light.", "Coordinates of k are in the reciprocal axes of the conventional cell.", "The remaining notes are on the crystal's structure and ground state.", "Without a U, the gap in r²SCAN+rVV10 of a compound with moments on an open d shell can be several times too narrow.", "r²SCAN+rVV10 can choose the wrong magnetic order, or give one to a crystal that really has none."], "caution": "Some of these results are doubtful; see the notes after them.", "values": {"electron_mass_mₑ": 50, "electron_masses_by_direction_mₑ": {"at 5° from a": 26, "at 4° from b": 48, "normal to the ab plane": "over 50"}, "electron_density_of_states_mass_mₑ": 11, "effective_density_of_conduction_states_at_300_K_per_cm3": 9e+20, "conduction_bottom_at": "zone-boundary point k = (0.5, 0, −0.5)", "distance_to_the_next_conduction_band_of_its_spin_eV": 0.0, "distance_to_the_conduction_bottom_of_the_other_spin_eV": 1.16, "hole_mass_mₑ": "over 50", "hole_masses_by_direction_mₑ": {"at 5° from the normal to the ac plane": "over 50", "at 3° from a": "over 50", "at 2° from the normal to the ab plane": "over 50"}, "hole_density_of_states_mass_mₑ": 19, "effective_density_of_valence_states_at_300_K_per_cm3": 2e+21, "valence_top_at": "Γ", "distance_to_the_next_valence_band_of_its_spin_eV": 0.01, "distance_to_the_valence_top_of_the_other_spin_eV": 0.77}, "structure": {"cell": {"a": 7.318, "b": 7.877, "c": 13.708, "alpha": 91.84, "beta": 96.13, "gamma": 98.69}, "sites": [["N", "2i", 0.1335, 0.2533, 0.2058], ["N", "2i", 0.1522, 0.1526, 0.407], ["H", "2i", 0.0157, -0.0034, 0.2242], ["H", "2i", 0.0285, 0.4673, 0.2612], ["H", "2i", 0.0194, 0.0871, 0.4112], ["H", "2i", 0.0587, 0.3865, 0.4358], ["H", "2i", 0.107, 0.7352, 0.7233], ["H", "2i", 0.1628, 0.3763, 0.8809], ["H", "2i", 0.2308, 0.8381, 0.8626], ["H", "2i", 0.2367, 0.0238, 0.179], ["H", "2i", 0.2237, 0.1519, 0.4759], ["H", "2i", 0.2596, 0.9381, 0.3536], ["H", "2i", 0.2674, 0.3233, 0.2103], ["H", "2i", 0.2761, 0.4058, 0.3887], ["H", "2i", 0.2857, 0.8413, 0.5338], ["H", "2i", 0.3072, 0.3557, 0.0517], ["H", "2i", 0.3208, 0.7371, 0.1857], ["H", "2i", 0.3129, 0.9657, 0.6266], ["H", "2i", 0.3734, 0.8122, 0.0311], ["H", "2i", 0.3932, 0.143, 0.3402], ["Co", "2i", 0.3612, 0.3239, 0.678], ["C", "2i", 0.0339, 0.3353, 0.2808], ["C", "2i", 0.0464, 0.2602, 0.1045], ["C", "2i", 0.0783, 0.3295, 0.9376], ["C", "2i", 0.1141, 0.7136, 0.0847], ["C", "2i", 0.136, 0.3328, 0.3821], ["C", "2i", 0.1435, 0.7904, 0.9178], ["C", "2i", 0.1547, 0.0726, 0.2321], ["C", "2i", 0.1585, 0.3173, 0.0328], ["C", "2i", 0.2243, 0.7771, 0.0128], ["C", "2i", 0.2529, 0.0703, 0.3346], ["O", "2i", 0.188, 0.69, 0.177], ["O", "2i", 0.225, 0.9202, 0.5704], ["Cl", "2i", 0.0593, 0.2818, 0.6225], ["Cl", "2i", 0.4085, 0.1062, 0.7798], ["Cl", "2i", 0.4439, 0.5775, 0.7657], ["Cl", "2i", 0.4697, 0.708, 0.448]], "relaxed_in": "r²SCAN+rVV10", "starting_structure": "a measured one from the Crystallography Open Database"}, "ground_state": {"method": "r²SCAN+rVV10", "program": "dft", "energy_above_hull_meV_per_atom": 138, "magnetic_order": "ferromagnetic", "kind_of_order_is_decided_in_this_method": false}, "notes_on_the_results": {"notes": ["Electrons, whose edge lies at the zone-boundary point k = (0.5, 0, −0.5): 25.7 mₑ at 5° from a, 47.6 at 4° from b and 2800 normal to the ab plane, with a harmonic mean of 49.7. Their density-of-states mass, that of one band with both spins which would hold as many carriers as all their valleys do, is 10.9 mₑ. At the edge's own wavevector, the next band of its spin lies 0.03 eV higher. Among the states within 0.1 eV of the edge, that vertical distance falls to zero. The other spin's edge lies about 1.16 eV higher.", "The valence band comes within 0.02 eV of its top at the zone-boundary point k = (0.5, 0, −0.5) too.", "Holes, whose edge lies at Γ: 170 mₑ at 5° from the normal to the ac plane, 390 at 3° from a and 1600 at 2° from the normal to the ab plane, with a harmonic mean of 330. Their band comes within 0.02 eV of that edge at the zone-boundary point k = (0.5, 0, −0.5), where the gap counts as direct. Their density-of-states mass, that of one band with both spins which would hold as many carriers as all their valleys do, is 18.7 mₑ. At the edge's own wavevector, the next band of its spin lies 0.03 eV lower. Among the states within 0.1 eV of the edge, that vertical distance falls to about 0.01 eV. The other spin's edge lies about 0.77 eV lower.", "The gap of these bands, 2.21 eV, is well under HSE06's, 4.58, but HSE06 can overstate the gaps of such compounds, so either may be the nearer.", "A check of the slopes at some points suggests that the interpolation makes the electrons about 13% too heavy.", "The remaining notes are on the crystal's structure and ground state.", "Its volume ends 6% smaller than in the measured structure from which it began. The calculation leaves out thermal and zero-point expansion.", "The magnetic order is undecided, since the lowest states are too close to rank with confidence.", "The gap depends on the order: in r²SCAN+rVV10 and on the same k-points, another state, with opposed spins and no net moment, has a gap that is 0.06 eV wider."], "on_the_method": {"known_error": "We have no test on magnets or on crystals of molecules or on bands as narrow as its electrons' and holes', whose masses depend strongly on the functional, and whose real carriers often hop as small polarons."}}, "run_times": {"this_property": ["r²SCAN+rVV10 single point with band energies, 4 runs (74 atoms, 64 k-points, spin-polarised): from 2.5 min (bands at 42 k-points) to 7.1 min (bands at 320 k-points) on 16 vCPUs (Intel Xeon), summing to 16 min.", "BoltzTraP2, band interpolation and Boltzmann transport (74 atoms, 10 bands, 67 irreducible k-points): 2 s on 4 vCPUs (AMD EPYC).", "Together these used 4.3 vCPU-hours."]}}